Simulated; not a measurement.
{"formula": "LaZnSbO", "space_group": "P4/nmm", "property": "point defect", "of": {"defect": "O on Sb's site"}, "method": {"name": "r²SCAN supercell at one k-point, searched from several starting structures in PBEsol, corrected for its size, and set against HSE06's band edges", "program": "VASP 6.6.1, with our DFT code for the band edges and the permittivity, and pydefect 0.10.1 for the correction"}, "notes": ["Charges from +1 to −3 were calculated, in a supercell of 48 atoms whose images lie 9.5 Å apart. There, at one mean-value k-point, away from Γ, VASP relaxed 23 defect structures with PBEsol, and then, with r²SCAN, the best at each charge that the defect held. A relaxation stops, often at its first step in the second functional, once it is predicted to gain under 4 meV more in the first or 8 meV in the second, and that gain is counted. One that runs out of steps may have up to 50 meV left. The size correction (after Kumagai and Oba) uses a static permittivity of 24 to 26 by axis, from our DFT code's perturbation theory with r²SCAN. That functional gives this crystal a direct gap of only 0.20 eV, so the permittivity is a rough one, from a coarse k-mesh that avoids the points of high symmetry.", "O₂ is taken as no richer than at 1000 K and 1 bar, and all else is at 0 K.", "Only the nearest neighbours are listed, so longer bonds may be left out.", "The remaining notes are on the crystal's structure and ground state.", "With spin–orbit coupling a gap in r²SCAN is usually too narrow, so it needn't be nearer the real one than the gap without."], "caution": "The crystal's structure or ground state is in some doubt; see the notes after the results.", "values": {"host_band_gap_eV": 0.58, "stable_charges": [0, -1], "transition_levels": [{"charges": "0/-1", "above_valence_band_eV": 0.01, "below_conduction_band_eV": 0.57, "kind": "shallow acceptor"}], "formation_energy_with_fermi_level_at_valence_band_top_eV": {"+1": 1.81, "0": 1.66, "-1": 1.67, "-2": 2.51, "-3": 3.11}, "formation_energy_with_fermi_level_in_mid_gap_eV": 1.38, "growth_for_these_energies": {"favours_the_defect": "most", "chemical_potentials_from_elements_at_0_K_eV": {"O": -3.27, "Sb": -0.21}, "in_equilibrium_with": ["elemental Zn", "solid La₂O₃ from the Materials Project", "solid ZnO from the Materials Project"]}, "opposite_growth": {"chemical_potentials_from_elements_at_0_K_eV": {"O": -4.6, "Sb": -0.13}, "in_equilibrium_with": ["solid ZnSb₂ (structure by analogy)", "solid LaZn₁₃ from the Materials Project", "solid La₂ZnSb₄ from the Materials Project"], "adds_to_formation_energy_eV": 1.41}}, "structure": {"origin_choice": 2, "cell": {"a": 4.228, "c": 9.602}, "sites": [["La", "2c", 0.25, 0.25, 0.3796], ["Zn", "2a", 0.75, 0.25, 0], ["Sb", "2c", 0.25, 0.25, 0.8226], ["O", "2b", 0.75, 0.25, 0.5]], "relaxed_in": "r²SCAN", "starting_structure": "a calculated one from the Materials Project"}, "ground_state": {"method": "r²SCAN", "program": "our DFT code", "energy_above_hull_meV_per_atom": 0, "magnetic_order": "none"}, "notes_on_the_results": {"notes": ["Aligned by the mean electrostatic potential, HSE06's valence-band top lies 0.17 eV below r²SCAN's, and its conduction-band bottom 0.23 eV above r²SCAN's, whose gap is 0.19 eV with the supercell's settings. Spin–orbit coupling is left out, and may narrow that gap by up to a few tenths of an eV. Unless it is said below, a deep level stays put while those edges move, so its depth changes by that edge's shift.", "The level (0/−1) is shallow: no deeper state of its hole was found by a search that began in PBEsol, and a hydrogen-like model with a calculated band mass of 0.55 free-electron masses binds it by roughly 0.012 eV. No positive state was found to be stable in the gap (though the crossing (+1/−1) lies only 0.07 eV inside the valence band).", "At a charge of −1, it has 1 Zn at 1.83 Å and 2 La at 2.37 Å, where Sb had 4 Zn at 2.71 Å and 4 La at 3.56 Å (of which 2 La are now 4.02 Å away and 3 Zn are now 3.77 to 4.06 Å away), and lies 1.5 Å off the site, and one Zn atom has moved 2.1 Å towards the defect's site.", "At a charge of +1 it or the atoms near it can rearrange, but the best such structure that was found misses being stable by 0.16 eV where it comes nearest: it has 4 Zn at 2.09 to 2.12 Å, where Sb had 4 Zn at 2.71 Å and 4 La at 3.56 Å (of which 4 La are now 4.15 to 4.19 Å away), and lies 0.9 Å off the site.", "The remaining notes are on the crystal's structure and ground state.", "In r²SCAN, a gap as narrow as this crystal's is often half the real one, or less."], "on_the_method": {"known_error": "This sort of defect wasn't checked systematically, but donors' levels deeper than 0.1 eV were 0.4 eV from measured ones on average, and anion vacancies' 0.6 eV; formation energies were 0.5 eV off for Schottky and Frenkel pairs, nearly all in halides, and a like calculation of neutral oxygen vacancies was 0.8 eV off."}}, "run_times": {"this_property": ["Our DFT code, r²SCAN single point (8 atoms, 64 k-points): 8 s on 4 vCPUs (Intel Xeon).", "Our DFT code, HSE06 single point (8 atoms, 147 k-points): 2.0 min on 16 vCPUs (Intel Xeon).", "Our DFT code, HSE06 single point with band energies, 5 runs (8 atoms, 147 k-points): from 2.5 min (bands at 5 k-points) to 4.9 min (bands at 9 k-points) on 16 vCPUs (Intel Xeon), summing to 19 min.", "Our DFT code, r²SCAN single point with band energies (8 atoms, 147 k-points, bands at 4 k-points): 11 s on 4 vCPUs (Intel Xeon).", "Our DFT code, r²SCAN DFPT permittivity and Born charges with their ground state (8 atoms, 75 k-points): 5.6 min on 4 vCPUs (Intel Xeon).", "Our DFT code, r²SCAN DFPT Γ-point phonons with their ground state (8 atoms, 75 k-points): 6.2 min on 16 vCPUs (Intel Xeon).", "pydefect, finite-size charge corrections, 24 runs: 2 to 3 s each on 4 vCPUs (AMD EPYC), summing to 53 s.", "Its runs, timed or not, include those on the perfect crystal, and any on an element, but not those behind its hull of competing phases."]}}